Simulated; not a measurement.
{"formula": "RbAuI3", "space_group": "C2/m", "property": "relaxed structure and ground state", "method": {"name": "optB86b-vdW", "program": "VASP 6.6.1", "in_general": "The crystal is relaxed with density functional theory in VASP, a plane-wave PAW code, using optB86b-vdW, a nonlocal van der Waals functional, with spin. DFT starts from a learned potential's guess (PET-MAD or PET-OMat) where that lies near the starting structure, and from the starting structure too where the guess goes far. A few collinear magnetic orders are tried wherever a moment survives, and the relaxation keeps the starting symmetry unless such an order lowers it. All this is at 0 K, for perfectly ordered crystals, without zero-point energy, spin–orbit coupling or a Hubbard U. VASP gives the energies, forces and stresses, and our own optimiser moves the atoms and the cell, with the stress corrected for the finite cutoff.", "caveats": ["Spin–orbit coupling, which is left out, may narrow or close this gap. In our tests on 207 iodides, pooled over methods from PBE and r²SCAN to hybrids and G₀W₀, it took 0.2 eV off the gap in the median, and up to 0.5."]}, "values": {"volume_Å3_per_atom": 39.68, "density_g_per_cm3": 5.55, "formation_energy_eV_per_atom": -0.669, "band_gap_eV": 0.45, "least_direct_gap_eV": 0.5, "magnetic_order": "none"}, "structure": {"cell": {"a": 13.325, "b": 7.925, "c": 8.563, "beta": 118.65}, "sites": [["Rb", "4i", 0.2246, 0, 0.7204], ["Au", "2a", 0, 0, 0], ["Au", "2d", 0, 0.5, 0.5], ["I", "4i", 0.2243, 0, 0.1492], ["I", "8j", 0.0364, 0.2611, 0.3078]], "relaxed_in": "optB86b-vdW", "starting_structure": "a measured one from the Crystallography Open Database", "before_relaxation": {"space_group": "C2/m", "cell": {"a": 13.594, "b": 7.932, "c": 8.725, "beta": 119.74}, "sites": [["Rb", "4i", 0.2328, 0, 0.7357], ["Au", "2a", 0, 0, 0], ["Au", "2d", 0, 0.5, 0.5], ["I", "4i", 0.2172, 0, 0.1493], ["I", "8j", 0.0357, 0.2656, 0.3177]]}}, "measured": ["Measured at 295 K: a = 13.594 Å, b = 7.932 Å, c = 8.725 Å and β = 119.74° (Matsushita et al., Acta Crystallographica E, 2005; COD 2206809). The relaxed volume is 2.9% smaller. In the measured cell, the relaxed fractional coordinates put every atom within 0.13 Å of its measured place. One Au atom's 2 nearest I in the measured crystal lie at a mean of 2.57 Å, and in the relaxed one the same atoms lie at a mean of 2.63 Å. Either the calculation or the measurement may be at fault, since published coordinates are often much less sure than the cell."], "notes_on_the_results": {"notes": ["Relaxed RbAuI₃: space group C2/m, 10 atoms in the primitive cell, 39.68 Å³ per atom, 5.55 g/cm³", "Neighbours: Rb has 9 I at 3.67 to 4.08 Å [1 more I at 4.89 Å]. Au1 has 6 I (2 at 2.63 and 4 at 3.20 Å, the nearest two 180° apart). Au2 has 6 I (4 at 2.70 and 2 at 3.45 Å) [AuI₄ square]. I1 has 2 Au at 2.63 and 3.45 Å and 3 Rb (1 at 3.67 and 2 at 4.08 Å). I2 has 2 Au at 2.70 and 3.20 Å (163° apart) and 3 Rb (1 at 3.81, 1 at 3.82 and 1 at 3.95 Å).", "Formation energy: −0.669 eV per atom, from bcc Rb (space group Im-3m), fcc Au (space group Fm-3m) and solid I₂ (space group Cmce).", "Magnetism: no moments survive from a start with parallel spins.", "Band gap (optB86b-vdW): 0.45 eV, indirect, from a point near k = (0.67, 0, −0.44) to a point near k = (0, 0.5, 0). The least direct gap is 0.50 eV, at a point near k = (0.02, 0.48, 0). Spin–orbit coupling, which is left out, may narrow or close this gap. In our tests on 207 iodides, pooled over methods from PBE and r²SCAN to hybrids and G₀W₀, it took 0.2 eV off the gap in the median, and up to 0.5. Here k is in the reciprocal axes of the conventional cell."]}, "run_times": {"this_calculation": ["VASP, optB86b-vdW single point, 2 runs (10 atoms): 60 s (16 k-points, spin-polarised, light settings) and 2.1 min (4×4×4 k-mesh) on 16 vCPUs.", "The learned potential PET-OMat, finite-difference Hessian to precondition DFT's relaxation, 2 runs (10 atoms): 11 to 12 s each on 4 vCPUs (AMD EPYC).", "VASP, optB86b-vdW relaxation, 2 runs (10 atoms): 5.6 min (60 k-points, 3 steps) and 16 min (24 k-points, 6 steps) on 16 vCPUs.", "VASP, optB86b-vdW single point with band energies (10 atoms, 60 k-points, bands at 236 k-points): 13 min on 16 vCPUs (Intel Xeon).", "Together these used 9.9 vCPU-hours."]}}